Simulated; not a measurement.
{"formula": "CsNpSiS4", "space_group": "P-1", "property": "band gap", "method": {"name": "HSE06, without phonons or spin–orbit coupling", "program": "dft", "known_error": "We have no test on such magnets, and in our tests on four magnetic dioxides of actinides HSE06 missed the measured gap by 0.3 eV on average."}, "notes": ["Spin–orbit coupling, which is left out, splits a partly filled f shell, and may change this gap markedly.", "Coordinates of k are in the reciprocal axes of the conventional cell.", "The remaining notes are on the crystal's structure and ground state.", "A partly filled 5f shell has several states in r²SCAN, and a calculation can end in one that is up to 0.1 eV per atom above the lowest, with another gap and another ranking of the magnetic orders. An order of the 5f electrons can distort a crystal far more here than it really does: in our tests it strained a cubic one by 3.5%.", "The ground state's moments on neptunium are the spins alone, without the orbital moments that spin–orbit coupling brings. The real moments on neptunium, and their order, may be quite different, or they may vanish.", "r²SCAN puts the filled 5f levels of neptunium too high and the empty ones too low, so the real gap may be much wider than r²SCAN's.", "r²SCAN+rVV10 can choose the wrong magnetic order, or give one to a crystal that really has none."], "caution": "The crystal's structure or ground state is in some doubt; see the notes after the results.", "structure": {"cell": {"a": 6.406, "b": 6.714, "c": 9.404, "alpha": 89.72, "beta": 70.39, "gamma": 85.38}, "sites": [["Cs", "2i", 0.2207, 0.2507, 0.0654], ["Np", "2i", 0.2718, 0.2809, 0.544], ["Si", "2i", 0.2954, 0.7477, 0.3264], ["S", "2i", 0.0968, 0.7609, 0.1882], ["S", "2i", 0.0978, 0.7289, 0.558], ["S", "2i", 0.473, 0.5092, 0.7183], ["S", "2i", 0.4967, 0.9913, 0.3005]], "relaxed_in": "r²SCAN+rVV10", "starting_structure": "a calculated one from the Alexandria database"}, "values": {"band_gap_eV": 3.16, "gap_type": "indirect", "valence_top_at": "zone-boundary point k = (0, 0.5, 0)", "conduction_bottom_at": "zone-boundary point k = (0.5, 0, 0)", "least_direct_gap_eV": 3.19, "least_direct_gap_at": "zone-boundary point k = (0.5, 0, 0)", "band_gap_with_spin_orbit_eV": null}, "ground_state": {"method": "r²SCAN+rVV10", "program": "dft", "energy_above_hull_meV_per_atom": 0, "band_gap_eV": 1.9, "band_gap_with_spin_orbit_eV": 1.67, "magnetic_order": "antiferromagnetic", "kind_of_order_is_decided_in_this_method": false}, "notes_on_the_results": {"notes": ["HSE06 with spin–orbit coupling isn't set up here for magnets. The change that the coupling makes in r²SCAN+rVV10 would leave a gap of 2.93 eV, but what it does to this partly filled shell there needn't hold in HSE06.", "The remaining notes are on the crystal's structure and ground state.", "The crystal's relaxation began in space group P2_1/m with 14 atoms in the primitive cell, and didn't keep that symmetry.", "Against the structure on which the magnetic orders were first compared, the lowest one's relaxation strains the crystal by up to 5.4% and shifts atoms by up to 0.21 Å."]}, "run_times": {"this_property": ["HSE06 single point with band energies, 2 runs (14 atoms, 18 k-points, bands at 9 k-points, spin-polarised): 13 to 28 min each on 16 vCPUs (Intel Xeon).", "PBEsol+U single point, 2 runs (14 atoms, 12 k-points, spin-polarised): 19 s to 2.8 min each on 4 vCPUs (Intel Xeon).", "PBEsol+U search for the lowest filling of the orbitals (14 atoms, 12 k-points, spin-polarised, light settings): 2.9 min on 4 vCPUs (Intel Xeon).", "Together these used 11 vCPU-hours."]}}